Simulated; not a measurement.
{"material": "amorphous SiO₂/largely crystalline HfO₂ with an oxide layer of 50% Tb and 50% Ti", "family": "dipole layers between amorphous silica and largely crystalline hafnia", "design": {"dopant": "Tb", "codopant": "Ti", "share": 50}, "added_cations_1e14_per_cm2": {"Tb": 3.63, "Ti": 3.63}, "method": "Learned potentials made this structure. NEP89 quenched the two films, and PET-MAD relaxed them, and then, with every mass set to 25 u, melted the middle of the stack at 5000 K, held it at 3200 K for 4.5 ps, cooled it to 1400 K in 9 ps and then to 100 K, and relaxed it. r²SCAN in our DFT code at 500 eV (PAW, Γ point, dipole correction) then relaxed it for up to 12 steps, towards 0.12 eV/Å. Atoms tagged 0 stayed where the potentials put them, and those tagged 2 moved as one body. The undoped stacks' and crystalline oxides' values were calculated beforehand in our DFT code, with the same PAW files. A threshold shift is the vacuum step of a blank, which is the same stack with a layer of HfO₂, less this stack's. The learned potential is poor for open 4f shells, so it melted Y in place of Tb, and only the DFT relaxation tells the two apart. There Tb is trivalent, with its 4f electrons held in the core, so their levels are left out of the gap.", "check_against_measurements": "This method missed its check: for six elements, differences between mean shifts were 0.32 V off, where 0.25 was allowed and predicting no change gives 0.44. That supports a large change's direction, and not its size. The other quantities are unchecked. No measured shift was compared for Tb. Measured with Ti alone, in other stacks: about +0.25 V for 1 nm of its oxide (Maeng et al., Applied Physics Letters 96, 082905, 2010).", "limits": "There is no silicon channel, gate metal or fixed charge, and the layer was put at the interface by hand. The potentials have no explicit long-range electrostatics. PET-MAD's energies favour large dipoles more than r²SCAN's do, so it probably exaggerates differences between layers. The slab's free faces can set its gap. The melt's height is fixed by an assumed volume for each oxide, which the added thickness mostly repeats.", "note": "This is one small glass. Its step scatters from glass to glass by 0.6 to 1.2 V, depending on the layer, so only the mean of many is a prediction. A state's shares are as our DFT code divides it among the atoms, and another division would give other shares.", "caution": "Some of these results are doubtful; see the notes after them.", "zero_of_the_shifts": "The blank only adds HfO₂ to HfO₂, which should shift nothing, yet its vacuum step lies 0.26 ± 0.05 V from that of the stack with no layer, for an unknown cause. So the zero of these shifts is unsure by about that much, and those from the blank were mostly more negative than the measured ones. This layer's mean shift is negative from the blank and positive from the stack with no layer, so the calculation doesn't show which way it moves a threshold.", "threshold_shift_of_all_cells_V": {"mean": -0.234, "standard_error": 0.068, "cells": 128, "mean_from_the_stack_with_no_layer": 0.031}, "r2SCAN": {"vacuum_step_hafnia_less_silica_eV": -1.414, "slab_gap_eV": 3.429, "highest_filled_state_shares": {"O": 0.91, "Si": 0.0, "Hf": 0.01, "Tb": 0.08, "Ti": 0.0}, "lowest_empty_state_shares": {"O": 0.19, "Si": 0.01, "Hf": 0.01, "Tb": 0.01, "Ti": 0.78}, "threshold_shift_V": 0.438, "largest_force_left_eV_per_angstrom": 0.088, "dopants": {"Tb": {"effective_coordination_number": 4.23, "oxygen_bond_angstrom": 2.225, "share_of_its_oxygens_on_Si": 0.21, "share_of_its_oxygens_on_Hf": 0.57}, "Ti": {"effective_coordination_number": 4.18, "oxygen_bond_angstrom": 1.864, "share_of_its_oxygens_on_Si": 0.27, "share_of_its_oxygens_on_Hf": 0.47}}, "Si_O_Si_bridges": 45, "oxygens_on_one_Si": 6, "O_O_bonds": 0}, "structure_from_the_learned_potentials": {"cell_angstrom": [10.5, 10.5, 29.0], "elements": "O O O O O O Si O Si Si Si O O O O O Si Si Si O O O O O O Si Si Si O O O Si O O O O Si O O O O Si O O O O Si Si O O Si Si O O Si O O O O O Si Si Si Si O O O Si O O O Si O O Hf O O Hf O Hf O O O Hf O Hf O O O O Hf O Hf Hf Hf Hf O O O O O O Hf O O O Hf O Hf O O O O Hf O O Hf Hf O O O Hf O O Hf O Hf O O O Hf Hf O O O Hf Hf O O O O Hf O O Tb O O Ti O O Ti Tb O O Ti O O Ti Tb O Tb O O O O O", "tags": "1011100110110100010100100110001000010111100100001000111100111110010101012111221222212211122121112112112221111211222212122112211221112212211122211111111111111111111111", "positions_angstrom": [[7.639, 2.532, 9.822], [5.072, 6.774, 6.414], [5.867, 5.753, 9.648], [8.199, 4.242, 11.706], [3.702, 1.091, 13.011], [7.881, 7.636, 6.076], [1.552, 8.604, 6.419], [6.048, 8.118, 10.774], [4.282, 5.576, 9.649], [4.148, 9.952, 6.251], [8.258, 10.437, 11.541], [3.859, 4.252, 10.442], [2.979, 3.093, 6.321], [5.073, 2.525, 14.857], [3.766, 5.393, 8.143], [9.77, 1.144, 8.508], [4.413, 2.364, 6.552], [6.048, 8.5, 12.35], [8.202, 1.289, 8.912], [3.561, 6.864, 10.383], [1.189, 4.68, 7.903], [5.832, 3.13, 6.244], [2.183, 2.711, 11.602], [2.469, 7.542, 7.283], [9.342, 5.638, 5.355], [2.028, 6.808, 10.918], [2.806, 1.179, 11.716], [9.357, 4.074, 5.802], [6.7, 7.83, 8.268], [0.802, 9.751, 7.282], [1.106, 6.748, 9.634], [0.252, 5.694, 8.764], [4.373, 0.968, 5.704], [9.897, 6.681, 7.763], [2.63, 5.498, 5.82], [8.161, 6.655, 10.287], [3.447, 0.871, 8.705], [8.451, 1.492, 12.015], [0.691, 9.731, 9.774], [6.141, 2.727, 12.224], [9.709, 6.283, 12.345], [7.42, 2.819, 6.524], [1.883, 1.278, 8.522], [8.583, 6.052, 15.094], [0.444, 3.66, 5.714], [4.423, 2.023, 8.141], [1.805, 4.212, 6.446], [0.62, 0.262, 8.522], [7.03, 9.815, 12.378], [3.784, 10.035, 7.844], [9.432, 7.019, 6.223], [6.34, 7.835, 6.69], [4.554, 8.62, 12.902], [9.95, 4.895, 9.918], [6.732, 7.125, 9.728], [4.644, 3.049, 18.529], [8.34, 2.939, 5.116], [7.462, 1.465, 7.457], [6.832, 7.342, 13.231], [3.576, 0.73, 10.329], [5.383, 3.408, 13.516], [8.996, 5.517, 11.104], [2.974, 4.1, 11.786], [3.541, 6.37, 6.869], [8.438, 3.956, 7.2], [7.959, 10.49, 9.908], [2.795, 9.296, 5.546], [7.584, 2.77, 11.452], [5.598, 9.187, 6.126], [9.629, 9.564, 11.844], [0.24, 7.899, 5.68], [0.68, 9.525, 11.362], [7.819, 3.083, 21.866], [4.169, 5.092, 20.326], [0.919, 10.034, 20.119], [2.867, 7.445, 17.552], [7.819, 10.084, 21.866], [3.981, 1.33, 22.363], [4.787, 6.664, 15.05], [1.315, 6.579, 23.458], [7.863, 1.332, 23.823], [10.347, 6.581, 22.064], [10.346, 3.08, 22.066], [5.856, 2.775, 20.026], [2.61, 4.829, 23.834], [1.316, 3.079, 23.459], [5.08, 6.691, 18.45], [4.046, 8.297, 20.298], [1.367, 1.535, 20.197], [7.862, 4.831, 23.821], [6.57, 3.078, 23.453], [8.028, 6.59, 18.762], [9.233, 4.83, 22.351], [10.327, 2.897, 19.676], [10.252, 6.626, 19.118], [3.056, 6.602, 19.478], [0.169, 1.329, 23.879], [1.02, 6.527, 14.741], [2.726, 10.274, 18.731], [5.423, 1.328, 23.884], [9.823, 5.32, 17.521], [5.114, 9.617, 17.604], [1.316, 10.078, 23.459], [0.169, 4.83, 23.88], [2.569, 6.583, 21.877], [6.6, 0.939, 19.564], [8.014, 4.584, 17.948], [6.815, 4.504, 19.659], [2.852, 1.87, 18.713], [10.345, 10.079, 22.067], [0.378, 3.126, 15.49], [1.324, 0.058, 15.942], [5.094, 10.079, 22.071], [6.57, 6.578, 23.452], [2.61, 1.332, 23.835], [5.422, 8.328, 23.884], [4.774, 7.834, 16.77], [9.233, 1.33, 22.351], [9.319, 1.145, 20.273], [2.568, 3.084, 21.876], [7.82, 6.583, 21.866], [6.382, 6.604, 19.915], [1.456, 5.532, 18.96], [2.61, 8.332, 23.833], [3.982, 8.329, 22.361], [6.324, 4.649, 13.961], [4.941, 9.933, 19.5], [5.423, 4.829, 23.884], [7.862, 8.331, 23.82], [1.379, 8.077, 19.596], [1.564, 9.061, 17.28], [8.184, 10.039, 19.445], [0.168, 8.328, 23.881], [5.094, 3.079, 22.071], [0.165, 10.347, 18.335], [6.57, 10.078, 23.453], [9.233, 8.329, 22.35], [3.291, 8.909, 15.57], [4.203, 1.322, 20.276], [10.347, 7.841, 17.373], [5.094, 6.578, 22.069], [3.981, 4.829, 22.362], [2.568, 10.085, 21.877], [9.614, 4.757, 20.195], [3.104, 7.442, 13.966], [8.914, 2.765, 18.195], [8.239, 9.697, 17.46], [9.835, 6.866, 14.12], [3.46, 4.573, 16.411], [1.511, 0.217, 12.029], [6.64, 6.275, 14.671], [1.202, 4.762, 16.486], [6.628, 8.712, 19.843], [9.455, 8.596, 20.214], [8.603, 8.182, 16.515], [1.139, 2.853, 18.092], [3.47, 1.814, 16.804], [4.729, 3.429, 16.575], [10.34, 1.538, 16.623], [1.528, 8.118, 11.799], [3.367, 0.603, 15.046], [6.456, 4.27, 16.774], [6.83, 7.552, 16.253], [2.069, 5.501, 11.935], [3.946, 4.094, 13.068], [9.341, 8.54, 14.911]]}, "structure_after_r2SCAN": {"cell_angstrom": [10.5, 10.5, 29.0], "elements": "O O O O O O Si O Si Si Si O O O O O Si Si Si O O O O O O Si Si Si O O O Si O O O O Si O O O O Si O O O O Si Si O O Si Si O O Si O O O O O Si Si Si Si O O O Si O O O Si O O Hf O O Hf O Hf O O O Hf O Hf O O O O Hf O Hf Hf Hf Hf O O O O O O Hf O O O Hf O Hf O O O O Hf O O Hf Hf O O O Hf O O Hf O Hf O O O Hf Hf O O O Hf Hf O O O O Hf O O Tb O O Ti O O Ti Tb O O Ti O O Ti Tb O Tb O O O O O", "tags": "1011100110110100010100100110001000010111100100001000111100111110010101012111221222212211122121112112112221111211222212122112211221112212211122211111111111111111111111", "positions_angstrom": [[7.71, 2.576, 9.774], [5.072, 6.774, 6.414], [5.894, 5.792, 9.665], [8.267, 4.275, 11.692], [3.807, 1.121, 12.952], [7.881, 7.636, 6.076], [1.552, 8.604, 6.419], [6.136, 8.175, 10.79], [4.311, 5.609, 9.636], [4.148, 9.952, 6.251], [8.341, 10.494, 11.548], [3.905, 4.282, 10.428], [2.979, 3.093, 6.321], [5.401, 2.464, 14.685], [3.766, 5.393, 8.143], [9.77, 1.144, 8.508], [4.413, 2.364, 6.552], [6.225, 8.532, 12.372], [8.202, 1.289, 8.912], [3.592, 6.908, 10.358], [1.189, 4.68, 7.903], [5.832, 3.13, 6.244], [2.244, 2.753, 11.615], [2.469, 7.542, 7.283], [9.342, 5.638, 5.355], [2.061, 6.835, 10.912], [2.852, 1.214, 11.71], [9.357, 4.074, 5.802], [6.7, 7.83, 8.268], [0.802, 9.751, 7.282], [1.119, 6.721, 9.65], [0.252, 5.694, 8.764], [4.373, 0.968, 5.704], [9.897, 6.681, 7.763], [2.63, 5.498, 5.82], [8.211, 6.68, 10.282], [3.447, 0.871, 8.705], [8.55, 1.555, 11.988], [0.721, 9.735, 9.771], [6.188, 2.736, 12.047], [9.905, 6.271, 12.23], [7.42, 2.819, 6.524], [1.883, 1.278, 8.522], [8.883, 5.83, 14.934], [0.444, 3.66, 5.714], [4.423, 2.023, 8.141], [1.805, 4.212, 6.446], [0.62, 0.262, 8.522], [7.145, 9.88, 12.433], [3.784, 10.035, 7.844], [9.432, 7.019, 6.223], [6.34, 7.835, 6.69], [4.768, 8.701, 13.01], [9.946, 4.857, 9.868], [6.774, 7.153, 9.739], [5.012, 3.031, 18.349], [8.34, 2.939, 5.116], [7.462, 1.465, 7.457], [7.064, 7.347, 13.151], [3.591, 0.736, 10.319], [5.535, 3.416, 13.382], [9.061, 5.532, 11.067], [3.055, 4.125, 11.786], [3.541, 6.37, 6.869], [8.438, 3.956, 7.2], [7.963, 10.517, 9.933], [2.795, 9.296, 5.546], [7.674, 2.811, 11.389], [5.598, 9.187, 6.126], [9.696, 9.616, 11.847], [0.24, 7.899, 5.68], [0.743, 9.561, 11.362], [8.248, 3.051, 21.669], [4.584, 4.997, 20.15], [1.327, 10.015, 19.931], [3.25, 7.318, 17.46], [8.247, 10.052, 21.67], [4.409, 1.298, 22.167], [5.134, 6.58, 14.958], [1.744, 6.547, 23.262], [8.291, 1.3, 23.627], [10.776, 6.549, 21.868], [10.775, 3.048, 21.87], [6.244, 2.776, 19.823], [3.038, 4.797, 23.638], [1.744, 3.047, 23.262], [5.503, 6.622, 18.316], [4.474, 8.263, 20.108], [1.774, 1.518, 20.0], [8.291, 4.799, 23.625], [6.998, 3.046, 23.256], [8.449, 6.597, 18.524], [9.661, 4.798, 22.154], [10.745, 2.881, 19.461], [10.666, 6.593, 18.978], [3.456, 6.53, 19.365], [0.598, 1.297, 23.682], [1.328, 6.393, 14.645], [3.137, 10.225, 18.562], [5.852, 1.296, 23.688], [10.248, 5.281, 17.366], [5.47, 9.557, 17.38], [1.744, 10.046, 23.262], [0.597, 4.798, 23.684], [2.998, 6.55, 21.68], [6.992, 0.921, 19.357], [8.427, 4.551, 17.733], [7.232, 4.485, 19.438], [3.252, 1.821, 18.518], [10.774, 10.047, 21.871], [0.753, 3.089, 15.262], [1.781, 0.015, 15.807], [5.522, 10.047, 21.875], [6.998, 6.546, 23.256], [3.039, 1.3, 23.639], [5.851, 8.296, 23.687], [5.126, 7.726, 16.654], [9.661, 1.298, 22.155], [9.748, 1.116, 20.078], [2.996, 3.052, 21.679], [8.249, 6.551, 21.669], [6.84, 6.597, 19.73], [1.843, 5.456, 18.894], [3.039, 8.299, 23.636], [4.411, 8.297, 22.165], [6.51, 4.642, 13.769], [5.338, 9.905, 19.291], [5.851, 4.797, 23.687], [8.29, 8.298, 23.624], [1.783, 8.044, 19.444], [1.98, 8.98, 17.133], [8.589, 10.038, 19.281], [0.597, 8.296, 23.684], [5.522, 3.047, 21.875], [0.567, 10.298, 18.155], [6.998, 10.046, 23.257], [9.662, 8.297, 22.154], [3.528, 8.703, 15.499], [4.61, 1.289, 20.08], [10.756, 7.789, 17.236], [5.523, 6.546, 21.873], [4.409, 4.797, 22.166], [2.996, 10.053, 21.68], [9.984, 4.722, 20.007], [3.396, 7.228, 13.887], [9.319, 2.738, 17.998], [8.62, 9.654, 17.294], [10.132, 6.722, 14.037], [3.859, 4.507, 16.225], [1.55, 0.272, 12.016], [6.97, 6.198, 14.552], [1.591, 4.68, 16.311], [7.036, 8.7, 19.635], [9.851, 8.566, 20.03], [8.956, 8.089, 16.476], [1.54, 2.794, 17.863], [3.906, 1.725, 16.637], [5.115, 3.355, 16.409], [10.718, 1.472, 16.376], [1.589, 8.159, 11.773], [3.866, 0.396, 14.937], [6.854, 4.187, 16.575], [7.197, 7.447, 16.134], [2.186, 5.546, 11.953], [4.076, 4.135, 13.041], [9.651, 8.363, 14.822]]}, "notes_on_the_results": {"known_limit": "Where our DFT code holds a lanthanide's 4f shell in the core, it uses pslibrary's PAW files with an added f projector. That projector was set by agreement with VASP, so a repeat in VASP isn't wholly independent. "}, "run_times": ["melt and quench of 2 cells with the learned potential PET-MAD, 64 runs (166 atoms): 2,041 to 7,983 s each on 4 vCPUs (AMD EPYC, Intel Xeon).", "r²SCAN relaxation in our DFT code, 128 runs (166 atoms): 125 to 1,268 s each on 16 vCPUs (AMD EPYC, Intel Xeon).", "HSE06 single point in our DFT code, 4 runs (166 atoms): 578 to 921 s each on 16 vCPUs (AMD EPYC, Intel Xeon)."]}